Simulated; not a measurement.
{"material": "amorphous Ta₅₁Hf₄₉ oxide", "nominal_atomic_percent": {"Hf": 15.05, "O": 69.28, "Ta": 15.67}, "how_its_cells_were_made": "The learned potential PET-MAD-S 1.6 cooled 6 melts of about 102 atoms (starting temperature 4300 to 4500 K) at 95 to 99 K/ps, with its pressure corrected to DFT's, to 45% of their starting temperature, and then to 300 K in a few ps. VASP, in r²SCAN+rVV10 without spin, then relaxed each glass's atoms and volume at 0 K. Springs kept the hot anions from pairing. So fast a quench leaves more disorder than a real glass has, and the composition may really crystallise or unmix.", "cell": "Number 2 of 6. One cell's values scatter about the glass's.", "atoms_in_the_cell": {"Hf": 15, "O": 70, "Ta": 16}, "structure": {"method": "A learned potential's quench, last relaxed in r²SCAN+rVV10 by our DFT code.", "cubic_cell_side_angstrom": 10.819, "positions_angstrom": {"Hf": [[0.9, 8.05, 6.54], [9.79, 6.11, 8.04], [0.92, 0.31, 7.02], [9.74, 5.7, 4.74], [3.9, 7.33, 5.3], [3.76, 0.59, 4.46], [3.82, 0.11, 8.39], [6.48, 0.88, 6.36], [6.56, 1.47, 10.09], [10.08, 1.11, 10.25], [6.3, 1.71, 2.72], [1.14, 5.07, 0.57], [0.38, 0.19, 2.25], [2.83, 7.69, 9.01], [3.68, 4.26, 2.73]], "O": [[5.5, 1.71, 4.61], [8.14, 10.76, 9.69], [5.89, 4.01, 3.01], [4.52, 2.4, 1.89], [10.45, 10.78, 8.6], [3.04, 3.53, 9.1], [7.08, 2.71, 6.91], [8.38, 0.33, 6.73], [0.61, 7.57, 8.69], [7.27, 9.02, 2.29], [5.78, 3.4, 10.4], [5.41, 4.56, 8.18], [0.63, 4.9, 8.11], [9.18, 7.96, 1.13], [4.29, 5.59, 4.18], [9.72, 9.91, 3.3], [2.19, 9.63, 7.48], [1.23, 0.97, 0.39], [10.2, 10.08, 0.47], [3.67, 7.87, 2.6], [6.9, 0.46, 0.98], [5.78, 7.49, 4.34], [1.89, 0.9, 5.27], [7.38, 6.45, 8.26], [10.57, 7.1, 3.41], [10.23, 4.15, 1.39], [10.76, 4.01, 4.21], [7.77, 3.24, 1.43], [8.72, 4.36, 8.63], [1.21, 9.2, 2.27], [2.36, 3.39, 1.03], [2.81, 2.93, 3.95], [5.05, 0.01, 2.8], [7.08, 9.25, 7.75], [6.72, 10.14, 4.85], [10.27, 5.67, 10.17], [4.53, 5.05, 0.88], [4.67, 6.66, 9.41], [6.41, 5.09, 5.72], [0.22, 2.28, 6.73], [5.22, 7.47, 6.8], [8.08, 1.87, 3.65], [8.8, 5.2, 6.42], [6.59, 8.49, 10.36], [0.19, 6.26, 6.16], [9.74, 1.55, 1.45], [1.83, 9.02, 10.27], [2.49, 0.67, 2.57], [9.42, 7.94, 7.11], [2.73, 7.12, 7.06], [4.37, 9.06, 8.86], [6.62, 6.27, 2.09], [1.93, 7.75, 4.7], [8.35, 4.58, 3.64], [0.87, 7.06, 0.96], [8.16, 7.04, 4.26], [10.62, 9.75, 6.17], [4.36, 0.46, 6.46], [2.15, 1.31, 8.33], [9.17, 8.54, 9.59], [2.23, 3.68, 6.37], [0.1, 2.96, 9.76], [5.82, 0.82, 8.39], [7.7, 5.37, 10.75], [8.42, 2.34, 9.97], [2.05, 5.51, 2.41], [4.08, 9.38, 4.69], [4.14, 0.9, 10.39], [2.52, 5.82, 10.05], [0.05, 1.73, 3.63]], "Ta": [[9.41, 2.92, 2.9], [7.15, 4.5, 7.37], [6.44, 4.66, 1.15], [1.9, 7.55, 2.74], [8.96, 9.69, 7.75], [1.39, 3.28, 8.1], [0.11, 8.35, 10.54], [9.09, 8.23, 2.99], [9.09, 4.11, 10.53], [4.3, 4.76, 9.71], [6.52, 5.7, 3.98], [6.06, 7.79, 8.4], [1.25, 2.77, 5.02], [7.92, 9.41, 0.29], [5.8, 9.25, 3.59], [2.96, 1.56, 0.93]]}}, "density": {"method": "The volume that VASP's r²SCAN+rVV10 gave after the learned potential's quench.", "known_error": "It was 4% from the measured density (root mean square) in 45 oxide glasses and dense films.", "g_per_cm3": 8.78}, "thermal_conductivity": {"method": "Calculated by the harmonic theory of Allen and Feldman, in r²SCAN+rVV10 without spin, by our plane-wave PAW DFT code. That relaxed the cell's atoms again at its volume, to 0.003 eV/Å, and found its force constants by perturbation theory, at 500 eV and Γ. They were interpolated to 4×4×4 wavevectors, with the long-ranged forces of the Born charges. A mode's diffusivity sums its couplings to the others by the heat flux, and we gave that sum's delta function a Gaussian's standard deviation of 1.1 meV, which is four spacings of the lower half of the modes. The modes have Bose–Einstein statistics, and the structure is frozen at every temperature. Anharmonicity, the long free paths of sound waves, any electrons' heat and a film's interfaces are left out.", "known_error": "It usually reads low, and it failed its check on films. For about 55 bulk oxide glasses at room temperature, it gave a median 0.8 of the measured value, and 0.65 to 1.1 for eight in ten. About a quarter of those were measured as diffusivities, which we multiplied by our own heat capacities. For 19 oxide and nitride films the median was 0.8 too, but that range was 0.5 to 1.6, and it predicted the changes between one laboratory's films no better than assuming none. In–Zn and In–Ga–Zn oxides read 0.45 to 0.75, and no oxide of Hf or Zr could be checked. Other temperatures are nearly unchecked, and the cold values can be much lower still, as Si₃N₄'s was at 100 K.", "at_300_k_w_per_m_k": 0.797, "along_x_y_and_z_at_300_k_w_per_m_k": [0.824, 0.794, 0.774], "by_temperature_w_per_m_k": {"100 K": 0.389, "150 K": 0.535, "200 K": 0.649, "250 K": 0.734, "300 K": 0.797, "400 K": 0.879, "500 K": 0.926, "600 K": 0.955}}, "dielectric_response": {"method": "Perturbation theory in r²SCAN+rVV10 by our DFT code, on a shifted 2×2×2 mesh, with the ions' part from the harmonic modes at Γ. One soft mode can dominate that part in a cell.", "known_error": "These weren't themselves checked against measurements. In 356 oxide cells both constants were a median 2% above those of a method in VASP, whose static constant erred by about 25% against measured oxides. That one was 1.6 to 1.8 times too high for five of nine films with much La or Zr, and only 0.4 to 0.6 of the four highest measured constants, those of Nb₂O₅, SrTa₂O₆, LaLuO₃ and a bismuth borate.", "electronic_dielectric_constant": 4.51, "static_dielectric_constant": 25.0, "mean_born_charges_e": {"Hf": 5.21, "O": -2.49, "Ta": 6.01}}, "run_times": ["r²SCAN+rVV10 relaxation, perturbation theory with a field and Allen–Feldman sums in our DFT code (101 atoms): 742 s on 16 vCPUs (AMD EPYC)."]}